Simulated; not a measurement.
{"formula": "NiMn2S4", "space_group": "Fd-3m", "property": "orbital make-up of the electronic states", "method": {"name": "r²SCAN, with Löwdin's projections of the states", "program": "our DFT code", "known_error": "In our tests on 61 crystals, our DFT code and VASP agreed within 0.05 eV on a centre and 1 point on a share nine times in ten, but another choice of orbitals often changes a share by 10 to 60% of itself, and typically moves a centre by 0.1 eV, or by 0.3 for an early metal's d and 0.7 for a metal's p."}, "notes": ["Our DFT code projects the states on free atoms' orbitals, made orthogonal by Löwdin's method, and our own script averages over energy, so counts and shares are approximate.", "A shell's centre is the mean energy of the middle 80% of its filled states, over all its element's atoms, and its marks are the means around their 10% and 90% points. Its count includes its share of the bonds, so a formally empty shell has one too.", "Energies are from the Fermi level, and states are counted down to −12 eV, or −17 for S 3p. A shell may have gaps between its marks, so its centre is a mean and needn't be a level. Weight in a distant band can pull a mark far out, and the centre too.", "Densities of states are of both spins, and are converged to about 5%, except beside narrow peaks and in dips. Those at the Fermi level are averaged over about 0.1 eV, so beside a steep edge they take in its tail.", "The rest of the states lies in shells that aren't named, such as most elements' outer s, or in no orbital, as between the atoms. Most metals' empty p shells aren't projected on, so their neighbours' counts and shares take in part of that weight.", "The remaining notes are on the crystal's structure and ground state.", "Without a U, r²SCAN can turn an insulating sulfide or selenide with moments into a metal, as r²SCAN did GaV₄S₈ in our tests, though most such metals had no gap in HSE06 either.", "r²SCAN can give a metal moments that are too large, or that the real one lacks, and can choose the wrong order."], "caution": "The crystal's structure or ground state is in some doubt; see the notes after the results.", "structure": {"origin_choice": 2, "cell": {"a": 9.809}, "sites": [["Ni", "8a", 0.125, 0.125, 0.125], ["Mn", "16d", 0.5, 0.5, 0.5], ["S", "32e", 0.2543, 0.2543, 0.2543]], "relaxed_in": "r²SCAN", "starting_structure": "a calculated one, made by putting other elements into a structure from the Materials Project or the Crystallography Open Database and relaxing it with the learned potential PET-OMat"}, "values": {"filled_shells": {"Ni 3d": {"electrons_per_atom": 8.6, "centre_eV": -2.35, "lower_mark_eV": -4.7, "upper_mark_eV": -0.9}, "Mn 3d": {"electrons_per_atom": 5.3, "centre_eV": -3.76, "lower_mark_eV": -5.5, "upper_mark_eV": -1.7}, "S 3p": {"electrons_per_atom": 4.7, "centre_eV": -4.12, "lower_mark_eV": -6.2, "upper_mark_eV": -1.5}}, "states_at_the_fermi_level_per_eV_per_atom": 0.36, "mean_states_per_eV_per_atom_in_ranges_from_the_fermi_level": {"−1.5 to 0 eV": 0.51, "−0.3 to 0 eV": 0.25, "0 to 0.3 eV": 0.52, "0 to 1.5 eV": 0.61}, "shares_at_the_fermi_level_percent": {"S 3p": 41, "Ni 3d": 34, "Mn 3d": 18, "the rest": 7}, "states_at_the_fermi_level_per_eV_per_atom_of_its_element": {"Ni 3d": 0.85, "Mn 3d": 0.23, "S 3p": 0.26}}, "ground_state": {"method": "r²SCAN", "program": "our DFT code", "energy_above_hull_meV_per_atom": 3, "magnetic_order": "ferrimagnetic"}, "notes_on_the_results": {"notes": ["Within 1.5 eV of the Fermi level the density of states, per eV and atom and averaged over about 0.1 eV, is highest (0.93) at the lower end of that range. Within 1.5 eV of the Fermi level it is lowest (0.23) at −0.20 eV.", "The remaining notes are on the crystal's structure and ground state.", "Learned potentials relaxed some other structures of this formula and put them higher, and DFT didn't calculate them, so one may still be lower."]}, "run_times": {"this_property": ["Our DFT code, r²SCAN single point with density of states (14 atoms, 7×7×7 k-mesh, 12×12×12 k-mesh for the density of states, spin-polarised): 40 s on 16 vCPUs (AMD EPYC)."]}}